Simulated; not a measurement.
{"film": "amorphous In–W oxide (In:W = 14:1)", "defect": "one added H", "method": "Plane-wave PAW DFT in our DFT code, at the one k-point (¼, ¼, ¼) and at the film's own fixed lattice. r²SCAN found the structures, with the middle of a smooth cutoff at 330 eV in the searches and then at 540 eV. HSE06, DD-PBE0 and HISS are single points at those structures, at 510 eV. DD-PBE0 has 1/ε∞ = 0.24 of exact exchange, by the film's calculated ε∞, and HISS is a double range-separated hybrid. An even number of electrons was relaxed without spin, and then tested for a lower magnetic state in r²SCAN, but in the hybrids' single points only at saddles with a narrow gap, and where W has about a fifth or more of r²SCAN's highest filled level. \"HSE06, relaxed\" is no single point, but has each structure converged again in HSE06. At each charge DFT relaxed starting structures about the site, and for a full shell that stayed there a learned potential proposed more. The lowest form at the site was taken, which needn't be the lowest in the cell. Where hops were searched, it then settled, step by step, into any lower minimum that it reaches with its electrons kept, either over less than 0.2 eV or, if that minimum is no hop away, by a way no higher than its lowest hop. Values are for the settled form unless they say otherwise. No search was made for single electrons on one or two W ions, which r²SCAN may not hold. H was searched throughout one sphere, of radius 3.5 Å about an O, so its forms lie at different places. At +1 it's a hydroxyl. At −1 it was searched as H⁻ on metal, and separately as a hydroxyl beside two electrons that metals trap within 4.2 Å of the H, and a level takes the lower of those in each method unless it says otherwise. That second search mostly began by drawing two metals together as the O between them made way, or by making room for a lone pair on any Sn, Sb or Ge. It had no learned potential, hops or settling, so how fast its form arises is unknown, and charge 0 wasn't started from it. A formation energy has the Fermi level at the conduction edge, counts O from ½O₂ and H from ½H₂ at rest, and has Kumagai and Oba's correction for a charge's images. A level (q/q′) is the Fermi level at which those charges tie. Levels are counted from the same method's conduction edge in the perfect cell, with its atoms at rest, so a negative one is in the gap and a positive one in the band. A hop moves an O or H by over 1.5 Å to another site, or changes what an H is bonded to. It keeps any trapped electrons at every minimum and saddle on its way, and in r²SCAN has a barrier back of at least 0.15 eV. Its barrier is r²SCAN's highest saddle over the start, with no zero-point energy or correction for images. Where it has several, those within 0.1 eV of that one were tested too, and some lower ones, as where its prefactor is large. Its rate adds the waiting time over any of them that lengthens the wait by a quarter or more in some method. An untested one may still be the slowest. A rate is along that one way, and counts no time in any minimum but the start. A hop's end may fall further. A single hop may be undone, so these aren't the activation energies of diffusion. Rates are from harmonic transition-state theory with quantum modes and no thermal expansion, times Skodje and Truhlar's tunnelling factor for a parabolic barrier. A prefactor is one saddle's rate divided by exp(−barrier/kT), so it includes the zero-point energy, which the barrier leaves out. Every method's rate has r²SCAN's prefactor, in which any other mode within 15 cm⁻¹ of zero counts as 15. A site that has no such form, as one that traps nothing, has no value. A hop is a site's lowest of its sort in r²SCAN, even where the defect would sooner ionise. A site has no value where none of that sort was converged, and may have none where its search suggests a lower one, so those that have one needn't be typical. Nor has it one in a method in which the hop is shallow, with a filled level at its start or a counted saddle over the conduction edge or within 0.3 eV of it. Two sites of a cell that give the same values, as where they lead to one form, count once. Each quantity is over the sites that have it in all the methods shown, and a method that lacks over a fifth of its sites isn't shown. Sites are grouped by the metals about the vacant site, the hydroxyl's O or the hydride, and for a level about the O that was taken out.", "film's_making": "The film is modelled by 6 cubic and periodic cells of 156 atoms, with no surface and no hydrogen of their own. They're fully oxidised (In at +3, W at +6), so no cation dopes them, and they have no carriers. A learned potential cooled each from a melt, at 30 K/ps from 1,900 to 700 K, at no pressure. Its cations began mixed at random, and cells so small can't show whether they would separate. 1 more of this film's cells was dropped for beginning to crystallise. r²SCAN relaxed the cells to zero pressure, though a cube keeps a shear stress, mostly of 1 to 2 GPa, and aged them: it put a vacancy (neutral, and +2) or a proton at each O, or a hydride beside each metal atom, relaxed, undid that and relaxed again, and kept forms that were over 0.04 eV lower with no O–O or metal–metal bond. A wider search can still find lower ones. A sputtered or ALD film isn't made so, and its structure may differ.", "known_errors": {"levels": "A random sample of defects was repeated, across some tens of amorphous oxides of In or Sn with various other cations. At the same structures, 34 r²SCAN levels differed in VASP by 0.03 eV, and 70 formation energies by 0.05 (root mean squares; 2 and 4% of the gap). From each method's conduction edge, 136 levels lay on average 0.53 eV higher in r²SCAN than in the RPA with G₀W₀'s edge, and 0.38 higher in HSE06 (20 and 14% of G₀W₀'s gap). DD-PBE0's and HISS's differed from the RPA's by 2 and 4% of it (root mean squares), though their gaps are 19 and 23% wider. None of those was a one-electron level, or that of a hydroxyl's own search. At 16 sites in ten oxides with other cations than In, Ga and Zn, about 50% more starts were added to r²SCAN's search for a hydroxyl at −1. Fourteen kept their energy within 0.05 eV. One came out 0.09 eV higher, and one 0.74 lower, which lowers its level by about a third of r²SCAN's gap. The following tests are of the same methods in amorphous In–Ga–Zn oxides. At 34 sites r²SCAN's search was repeated with twice the effort and another seed. Of their 60 forms, 49 kept their energy within 0.05 eV. Seven came out lower, by up to 0.4 eV (about 30% of r²SCAN's gap), and four higher, by up to 0.75. Forms in five compositions were relaxed again in cells eight times as large, in r²SCAN at the lower cutoff and with no new search. Some bare vacancies then gave their electrons to the band, and fell by 0.4 to 1.5 eV (30% of r²SCAN's gap or more), so the small cell can hold forms that a film wouldn't. They were all three neutral ones whose filled level lay within 0.3 eV of the conduction edge, three of 13 from there to 0.7, and seven of nine at +1 within 0.6, but none of 13 deeper forms. With electrons kept at the defect, 39 levels moved by 0.05 eV (root mean square; 4% of that gap), and 81 formation energies by 0.06, but 20 others, in which more than five atoms move over 0.5 Å, by 0.18 (15%). Those tests were made before the hydroxyl was searched at −1. With about twice the starts its energy stayed within 0.05 eV at 17 of 24 sites, fell at six, by up to 0.3 eV (about 25% of r²SCAN's gap), and rose at one, by 0.4. A site then also starts from the whole cell's other minima, which lowered about one in eight, by a median of 0.3 eV and up to 1.2. Others may be missed by as much. In cells eight times as large, 20 forms with two electrons trapped beside one H were relaxed again too. Five of the nine whose filled level lay over r²SCAN's conduction edge or within 0.3 eV of it gave them to the band, but none of 11 deeper ones. With their electrons kept, their levels moved by 0.05 eV (root mean square; 3% of r²SCAN's gap). With the hydroxyl, 13 r²SCAN levels differed in VASP by 0.02 eV (2% of the gap), and 11 lay on average 0.57 eV over the RPA's, HSE06's 0.36 over, DD-PBE0's 0.04 under and HISS's 0.06 over (19, 12, 1 and 2% of G₀W₀'s gap). The correction for images puts its whole charge at the H, which by a model of two point charges lowers its level by about 0.02 eV.", "hops": "A random sample of defects was repeated, across some tens of amorphous oxides of In or Sn with various other cations. At the same structures, 55 r²SCAN barriers differed in VASP by 0.04 eV (root mean square; 5% of their mean). Against the RPA at the same structures, 227 barriers differed by 14% of their mean in r²SCAN, 8% in HSE06, 7% in DD-PBE0 and 18% in HISS (root mean squares). On average r²SCAN's were 7% lower, and HISS's 7% higher. The following tests are of the same methods in amorphous In–Ga–Zn oxides, and not in this film. At 34 sites r²SCAN's search was repeated with twice the effort and another seed. Of their 50 lowest barriers, 37 stayed within 0.05 eV. The rest moved by a median of 24%, and three several-fold, mostly as the defect began in another form. At the full cutoff and with opposite finite differences, 12 hops' r²SCAN prefactors moved by 0.08 of a decade (root mean square; 20%), but the harmonic approximation itself wasn't tested. Converged again in cells eight times as large, in r²SCAN at the lower cutoff, 61 barriers moved by 0.10 eV (root mean square; 12% of their mean), and most where the defect rearranges the film widely. Nine more had saddles whose filled level lay over r²SCAN's conduction edge or within 0.3 eV of it, and at least four of those ionised. Even with their electrons kept at the defect, the nine fell by 25% on average (17% in HSE06 at those structures), and two by over 75%. "}, "lab_check": {"levels": "Nothing that this method gives for defects in this film has been checked against measurements. Against six measured amorphous oxides with Sn or Mg, HSE06's gaps were on average 31% too narrow, and HISS's and DD-PBE0's 12 and 15% off (root mean squares). What follows is of the same method in oxides of In, Ga and Zn alone. We found no measured thermodynamic level or formation energy of this defect in an amorphous film, so those and their trends with composition are unchecked. r²SCAN and HSE06 make H a shallow donor in crystalline ZnO, In₂O₃ and β-Ga₂O₃, as H or muonium is observed to be, while DD-PBE0 and HISS put its (+1/−1) level 0.3 eV under β-Ga₂O₃'s conduction edge. In dense amorphous InGaZnO₄ each method makes the lowest H⁺ stabler than the lowest H⁻ up to the conduction edge, in all eight cells, and in HSE06 no neutral atom was stable at any of 58 sites, as measured carriers and muons imply. A hydroxyl beside two trapped electrons, which was searched after that check, is stabler than the cell's lowest H⁺ at the edge in one of them in DD-PBE0 and HISS, and in none in r²SCAN or HSE06. With no bar set, H⁻'s filled level there (at the 50 or so sites where it stood out from the valence band) was on average 27% shallower in HSE06 than a measured state that grows with H but may be OH's, and 3 to 6% deeper in HISS and DD-PBE0. Five of hydrogen's harmonic wavenumbers in crystalline ZnO and In₂O₃ were 5.3% from measured ones in r²SCAN (root mean square, with the stretches' anharmonicity taken out), which just misses our bar of 5%. HSE06's gap of amorphous InGaZnO₄ is 21% under measured ones, and DD-PBE0's and HISS's are 8 to 9% over.", "hops": "Nothing that this method gives for defects in this film has been checked against measurements. Against six measured amorphous oxides with Sn or Mg, HSE06's gaps were on average 31% too narrow, and HISS's and DD-PBE0's 12 and 15% off (root mean squares). What follows is of the same method in oxides of In, Ga and Zn alone. We found no measurement of single hops in a film, or of H⁻'s, so only H⁺'s long-range diffusion was tested. For H⁺ in crystalline In₂O₃, HSE06's diffusivity at 450 °C was 6 times the measured one, within our bar of 30 times, but its activation energy was 44% (0.21 eV) too high, which misses our bar of 25%. In amorphous InGaZnO₄, HSE06's diffusivity (a geometric mean of eight cells) was off from four measured ones by a factor of 12 (from the logarithms' root mean square), within the bar of 30, being about 12 times too low at 100 °C and 19 times too high at 400. Its activation energy was 54% (0.44 eV) over the slope through those four, which misses the bar of 25%, and the other methods' were 46 to 68% over. The search was widened after the first comparison, in which HSE06 had a factor of 14 and 61%. The four are from one study, by way of a later paper's figure, of films rich in H whose ratio we took to be 1:1:1, and don't lie on one line: deuterium's slope up to 200 °C is 0.89 eV, and H's from 300 °C is 1.29. In crystalline ZnO, where we set no bar as measured slopes disagree, HSE06's diffusivity at 300 °C was about 85 times two measured ones, which traps may lower. Models of films' anneals and transistors' drift that were built on like calculations have missed their tests against measurements."}, "density_g/cm³": 7.04, "sites": "18 in 6 cells, each chosen at random, apart from its cell's others", "the level (+1/−1) from the conduction edge, in eV": {"sites": 17, "note": "At 13 of those 17 sites it rests on a form that is shallow in r²SCAN, with a filled level over the conduction edge or within 0.3 eV of it, and half or more of such forms ionised in a larger cell of an In–Ga–Zn oxide."}, "the level (+1/−1) from the conduction edge once each charge has made the most downhill of its lowest few hops, if any, in eV": {"sites": 17, "note": "At 13 of those 17 sites it rests on a form that is shallow in r²SCAN, with a filled level over the conduction edge or within 0.3 eV of it, and half or more of such forms ionised in a larger cell of an In–Ga–Zn oxide."}, "the formation energy at charge +1, in eV": {"sites": 17}, "the formation energy at charge −1, in eV": {"sites": 18, "note": "At 14 of those 18 sites it rests on a form that is shallow in r²SCAN, with a filled level over the conduction edge or within 0.3 eV of it, and half or more of such forms ionised in a larger cell of an In–Ga–Zn oxide."}, "the highest filled Kohn–Sham level with over 8% on H, where that is near or over the valence edge, at charge −1, from the conduction edge, in eV": {"sites": 13, "note": "It leaves out any site whose level is buried in the valence band in one of these methods, and so may be too shallow."}, "the trapped electrons' Kohn–Sham level, where it's the highest filled one, at charge −1, from the conduction edge, in eV": {"sites": 18, "note": "It leaves out any site whose level is buried in the valence band in one of these methods, and so may be too shallow. At 14 of those 18 sites it rests on a form that is shallow in r²SCAN, with a filled level over the conduction edge or within 0.3 eV of it, and half or more of such forms ionised in a larger cell of an In–Ga–Zn oxide."}, "the level (+1/−1) from the conduction edge with H⁻ alone at −1, in eV": {"sites": 15}, "the formation energy at charge −1 with H⁻ alone, in eV": {"sites": 16}, "the energy at charge −1 of the hydroxyl beside trapped electrons, over H⁻'s, in eV": {"sites": 16, "note": "At 12 of those 16 sites it rests on a form that is shallow in r²SCAN, with a filled level over the conduction edge or within 0.3 eV of it, and half or more of such forms ionised in a larger cell of an In–Ga–Zn oxide."}, "log10 of the rate per second of the lowest hop found at charge +1 (the proton moves to another O), at 100 °C": {"sites": 16}, "log10 of the rate per second of the lowest hop found at charge +1 (the proton moves to another O), at 250 °C": {"sites": 16}, "log10 of the rate per second of the lowest hop found at charge +1 (the proton moves to another O), at 400 °C": {"sites": 16}, "log10 of the rate per second of the lowest hop found at charge −1 (H moves among the metals), at 100 °C": {"sites": 13}, "log10 of the rate per second of the lowest hop found at charge −1 (H moves among the metals), at 250 °C": {"sites": 13}, "log10 of the rate per second of the lowest hop found at charge −1 (H moves among the metals), at 400 °C": {"sites": 13}}